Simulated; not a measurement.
{"subject": "A step of wet etching: the Ti–N bond of TiF₃–NH₂, attacked in water by H₃O⁺ (hydrolysis), with 3 further water molecules", "context": "The cluster is a free molecule that stands for one site of the oxidised surface of a nitride of Ti, with no lattice to hold it. A metal starts with at most four neighbours here, fewer than it has in many solids, and so may react far more easily than its film. Its levels include its uptake of water, which is taken to be fast, so they aren't like for like with a nonmetal's. It can take up only the case's own few waters, which it shares with any second metal, so it may still have too few. The etchant is met in acid baths. Clusters and etchants are crossed systematically, so this needn't be a workable etch, and one step's rate isn't a film's etch rate.", "cluster_smiles": "[F][Ti:1]([F])([F])[NH2:2]", "etchant_smiles": "[OH3+:3]", "numbered_atoms": "1 is the centre, 2 leaves it, and 3 or an atom like it attacks. Protons on N, O, S and halogens are free to move, so the names are of the starting forms.", "total_charge": 1, "method": {"search": "A learned potential (OrbMol-v2), with a correction for the solvent that we fitted to DFT, searched at random for the complexes, intermediates and saddles, with protons passing directly or by way of the other molecules. It kept only paths on which the named etchant breaks the named bond, though a water may bind the centre too, and which leave the cluster's other bonds whole. So an attack by another of the molecules, on another bond or on a capping group may be faster. Most of that search ran on a quicker network that we taught to copy the potential, which then refined the lowest. A second search tried more of the waters on each metal, and other ways of sharing them and their protons, at the minima and saddles of the likelier paths, and a third did so again at those that then seemed to decide the barrier. DFT converged those that seemed clearly lower, and ωB97M-V chose among them. B3LYP-D4 binds each of a metal's ligands about 10 kJ/mol more weakly than ωB97M-V. That, and its liking for H₃O⁺, were then allowed for in choosing those forms, the paths and the side wells. All structures are closed shells, so no path by way of radicals, or of the solid's own electrons and holes, was searched.", "structures_and_vibrations": "B3LYP-D4 in PySCF, in a C-PCM continuum of water with SMD's radii (but at least 2 Å for metals), then converged the lowest candidates, followed each saddle downhill to both its ends by relaxations in short steps, and gave the vibrations, by differences of its forces. Its basis is def2-SVP on H to F, and def2-TZVP on heavier atoms without the main groups' f functions, with diffuse functions on N, chalcogens and halogens. Every structure, vibration and energy here is from DFT or beyond. ", "energies": "Final energies are single points by PySCF, in the def2-TZVPD basis with density fitting, in SMD's continuum of water at 25 °C, with SMD18's radii for Br and I and at least 2 Å for each metal. Elements past Kr have def2's scalar-relativistic core potentials, and there is no other relativity, no spin–orbit coupling and no counterpoise correction. The second continuum is C-PCM, with 1.2 times the van der Waals radii (1.32 Å for H, and at least 2.4 Å for metals) and no surface tensions. The values in a vacuum are on the same structures. There most ions with two or more negative charges don't bind their last electrons, which only the basis holds in. CCSD(T) is a composite estimate of its basis limit in a vacuum, with ωB97M-V's solvation energy added: Hartree–Fock in quadruple zeta, MP2's correlation extrapolated from triple and quadruple zeta (both by PySCF), and Psi4's DLPNO-CCSD(T) less its local MP2 in triple zeta, with its normal cut-offs, but for a tight one on pairs and looser ones on triples. The bases are jun-cc-pV(n+d)Z for H, B to F and Al to Cl, cc-pwCVnZ for the d block, and aug-cc-pwCVnZ less its highest diffuse shell for the heavier p block, with core potentials from Cu on. The d block's outer cores and the heavier p block's d shells are correlated, and other cores are frozen. On 14 small reactions of ours, the local approximation was 0.014 eV (0.6% of their mean size) from canonical CCSD(T) on average, and at most 0.04 eV (3%), and bound every complex a little too weakly.", "charges_and_bond_orders": "Charges, Wiberg's bond orders (both in intrinsic atomic orbitals) and frontier levels are ωB97M-V's in SMD. Atoms are numbered by their lines in that point's own structure, and angles are in degrees.", "free_energies": "A free energy adds to each method's energy the zero-point and thermal terms of a rigid rotor and harmonic oscillator, with Grimme's free-rotor entropy for soft modes, at 1 mol/L. Each state is the lowest arrangement that was found for it, with no symmetry number or entropy of conformers, so values are for one bond. Changes of conformer and of hydrogen bonds, the moves of protons away from an intermediate's centre or within the reactants' and products' complexes, and a metal's uptake of water are all taken to be fast.", "barriers_and_rates": "The barrier is the largest rise in free energy along the path, from the separate reactants, their complex, or any intermediate that is reached before that rise's top. B3LYP-D4, with estimated thermal terms, judges which minima off the path are so reached. But where such a minimum seemed deep enough to raise the barrier, and its way in lay within about 30 kJ/mol of that top, ωB97M-V at 25 °C settles it for all methods. Every method's barrier is along the path that is lowest by ωB97M-V, which needn't be its own lowest. Rates are Eyring's, with no tunnelling or recrossing. The continuum is that of pure water at 25 °C at every temperature, which is a rough stand-in for a hot or concentrated bath, and its own entropy is counted in the energy. Bringing molecules together costs a gas's entropy here, so a barrier from the separate reactants probably grows too fast with temperature, by roughly 15 kJ/mol in 100 K, and these rates give no reliable activation energy."}, "known_errors": "These calculations missed their check against measurements, in every method. On 31 measured rates of molecules in water, ωB97M-V's barriers are 13 kJ/mol (17%) off on average, which is over a hundredfold in rate. It orders 49 of 53 clearly different pairs of molecules' rates rightly, but its differences are about as far off as the measured ones are large. Against 19 etch rates of Si, Ge and their compounds, each taken as one site's barrier, it's 27 kJ/mol (30%) off, and orders only 16 of 21 clear pairs rightly, so it doesn't predict selectivities. Its 22 activation energies are 30 kJ/mol (51%) too low on average. No molecule tested an oxidation, fluoride's attack on Si, or any bond of Si or Ge but Si–O, and nothing tested HfO₂, ZrO₂, a low-k film or any III–V compound but AlN. For metals, ωB97M-V's barriers are 15 kJ/mol (29%) too low on average for eight exchanges on dissolved Al and Ga. Against nine etch rates of metals' oxides they are 44 (54%) too low, and order only 8 of 14 clear pairs rightly. Water's own path also runs in such a bath, so a barrier above water's doesn't mean that this etchant slows the step. In our own tests, three new searches in place of the one, with an earlier and less thorough way of following them up, moved 102 barriers by 4 kJ/mol (6%) on average, 13 of them by over 10, and by at most 26. Converging and vibrating the structures again in a triple-zeta basis on every atom moved 21 smaller cases' barriers by 1.2 kJ/mol (1.4%) on average, and by at most 4. The forces leave out the grid's response. Adding it, on a finer grid, moved 34 structures' free energies by 0.3 kJ/mol on average (0.4% of a typical barrier), and by at most 3.", "separate_reactants": {"about": "The zero of every level is the cluster alone at 1 mol/L, and the etchant together with its waters at 1 mol/L, each in the continuum. Its metal has taken up no more water there, so the other levels include any that it then binds.", "cluster": {"centre": "Ti2", "centre's_charge": 1.67, "centre's_neighbours": [{"atoms": "Ti2–N1", "group": "NH₂, which leaves", "length_ang": 1.842, "bond_order": 1.2, "charge": -0.86, "hydrogen_bonds_accepted": 0}, {"atoms": "Ti2–F3", "group": "F", "length_ang": 1.781, "bond_order": 0.84, "charge": -0.48, "hydrogen_bonds_accepted": 0, "angle_from_the_leaving_atom": 108}, {"atoms": "Ti2–F4", "group": "F", "length_ang": 1.782, "bond_order": 0.84, "charge": -0.48, "hydrogen_bonds_accepted": 0, "angle_from_the_leaving_atom": 108}, {"atoms": "Ti2–F5", "group": "F", "length_ang": 1.799, "bond_order": 0.78, "charge": -0.51, "hydrogen_bonds_accepted": 0, "angle_from_the_leaving_atom": 109}], "highest_filled_eV": -10.51, "lowest_empty_eV": 0.064}, "etchant_with_its_waters": {"molecules": "H₃O⁺ + 3 H₂O", "highest_filled_eV": -12.24, "imaginary_modes_counted_as_real_per_cm": ["30i"]}}, "mechanism": "hydrolysis, in which the metal's uptake of water isn't counted as a step of its own", "lowest_path_found": [{"point": "the reactants' complex", "molecules": "TiH₇NO₂F₃⁺ + 2 H₂O", "free_energy_at_25_C_kJ_per_mol": {"ωB97M-V": -91.8, "PBE0-D3(BJ)": -80.8, "r²SCAN-D4": -93.8, "LC-ωPBE-D3(BJ)": -88.5, "CCSD(T)": -93.7, "ωB97M-V in C-PCM": -102.7}, "energy_without_thermal_terms_by_ωB97M-V_kJ_per_mol": -169.6, "centre": "Ti2", "centre's_charge": 1.66, "centre's_neighbours": [{"atoms": "Ti2–N5", "group": "NH₃, which leaves", "length_ang": 2.194, "bond_order": 0.39, "charge": -0.8, "hydrogen_bonds_accepted": 0}, {"atoms": "Ti2–F1", "group": "F", "length_ang": 1.801, "bond_order": 0.83, "charge": -0.47, "hydrogen_bonds_accepted": 0, "angle_from_the_leaving_atom": 167}, {"atoms": "Ti2–F3", "group": "F", "length_ang": 1.795, "bond_order": 0.84, "charge": -0.47, "hydrogen_bonds_accepted": 0, "angle_from_the_leaving_atom": 88}, {"atoms": "Ti2–F4", "group": "F", "length_ang": 1.794, "bond_order": 0.85, "charge": -0.47, "hydrogen_bonds_accepted": 0, "angle_from_the_leaving_atom": 87}, {"atoms": "Ti2–O7", "group": "OH₂", "length_ang": 2.112, "bond_order": 0.35, "charge": -0.72, "hydrogen_bonds_accepted": 0, "angle_from_the_leaving_atom": 84}, {"atoms": "Ti2–O8", "group": "OH₂", "length_ang": 2.052, "bond_order": 0.43, "charge": -0.71, "hydrogen_bonds_accepted": 0, "angle_from_the_leaving_atom": 82}], "imaginary_modes_counted_as_real_per_cm": ["32i"]}, {"point": "saddle 1", "what": "Between the two ends of its descents, Ti2–N5 breaks.", "unstable_mode_per_cm": "125i", "that_mode_mostly_changes": ["Ti2–N5"], "free_energy_at_25_C_kJ_per_mol": {"ωB97M-V": -31.3, "PBE0-D3(BJ)": -9.9, "r²SCAN-D4": -29.4, "LC-ωPBE-D3(BJ)": -20.2, "CCSD(T)": -29.7, "ωB97M-V in C-PCM": -35.6}, "energy_without_thermal_terms_by_ωB97M-V_kJ_per_mol": -104.9, "centre": "Ti2", "centre's_charge": 1.67, "centre's_neighbours": [{"atoms": "Ti2–N5", "group": "NH₃, which leaves", "length_ang": 3.232, "bond_order": 0.07, "charge": -0.87, "hydrogen_bonds_accepted": 0}, {"atoms": "Ti2–F1", "group": "F", "length_ang": 1.778, "bond_order": 0.87, "charge": -0.45, "hydrogen_bonds_accepted": 0, "angle_from_the_leaving_atom": 64}, {"atoms": "Ti2–F3", "group": "F", "length_ang": 1.781, "bond_order": 0.87, "charge": -0.45, "hydrogen_bonds_accepted": 0, "angle_from_the_leaving_atom": 70}, {"atoms": "Ti2–F4", "group": "F", "length_ang": 1.78, "bond_order": 0.87, "charge": -0.45, "hydrogen_bonds_accepted": 0, "angle_from_the_leaving_atom": 68}, {"atoms": "Ti2–O6", "group": "OH₂", "length_ang": 2.143, "bond_order": 0.34, "charge": -0.71, "hydrogen_bonds_accepted": 0, "angle_from_the_leaving_atom": 134}, {"atoms": "Ti2–O7", "group": "OH₂", "length_ang": 2.133, "bond_order": 0.36, "charge": -0.7, "hydrogen_bonds_accepted": 0, "angle_from_the_leaving_atom": 128}, {"atoms": "Ti2–O8", "group": "OH₂", "length_ang": 2.171, "bond_order": 0.32, "charge": -0.69, "hydrogen_bonds_accepted": 0, "angle_from_the_leaving_atom": 133}]}, {"point": "the products' complex", "molecules": "TiH₅O₃F₃ + NH₄⁺ + H₂O", "free_energy_at_25_C_kJ_per_mol": {"ωB97M-V": -123.8, "PBE0-D3(BJ)": -109.8, "r²SCAN-D4": -126.5, "LC-ωPBE-D3(BJ)": -117.7, "CCSD(T)": -125.0, "ωB97M-V in C-PCM": -138.5}, "energy_without_thermal_terms_by_ωB97M-V_kJ_per_mol": -199.8, "centre": "Ti2", "centre's_charge": 1.62, "centre's_neighbours": [{"atoms": "Ti2–N5", "group": "NH₄, which leaves", "length_ang": 3.854, "bond_order": 0, "charge": -0.61, "hydrogen_bonds_accepted": 0}, {"atoms": "Ti2–F1", "group": "F", "length_ang": 1.815, "bond_order": 0.78, "charge": -0.51, "hydrogen_bonds_accepted": 0}, {"atoms": "Ti2–F3", "group": "F", "length_ang": 1.833, "bond_order": 0.73, "charge": -0.54, "hydrogen_bonds_accepted": 0}, {"atoms": "Ti2–F4", "group": "F", "length_ang": 1.835, "bond_order": 0.72, "charge": -0.54, "hydrogen_bonds_accepted": 0}, {"atoms": "Ti2–O7", "group": "OH₂", "length_ang": 2.293, "bond_order": 0.23, "charge": -0.73, "hydrogen_bonds_accepted": 0}, {"atoms": "Ti2–O8", "group": "OH", "length_ang": 1.825, "bond_order": 0.98, "charge": -0.73, "hydrogen_bonds_accepted": 1}, {"atoms": "Ti2–O9", "group": "OH₂", "length_ang": 2.143, "bond_order": 0.33, "charge": -0.72, "hydrogen_bonds_accepted": 0}]}], "barrier": {"at_25_C_kJ_per_mol": {"ωB97M-V": 60.5, "PBE0-D3(BJ)": 70.9, "r²SCAN-D4": 64.3, "LC-ωPBE-D3(BJ)": 68.3, "CCSD(T)": 64.0, "ωB97M-V in C-PCM": 67.2}, "range_over_the_methods_kJ_per_mol": 10.4, "that_range_as_percent_of_ωB97M-V's_barrier": 17, "by_ωB97M-V_it_runs": "from the reactants' complex to saddle 1", "its_parts_by_ωB97M-V_kJ_per_mol": {"energy_in_a_vacuum": 70.3, "the_continuum": -5.6, "zero_point_energy": -2.4, "thermal_enthalpy": 1.6, "minus_T_times_entropy": -3.4}, "the_same_rise_by_the_structures'_B3LYP-D4_kJ_per_mol": 71.1}, "rates": [{"celsius": 25, "barrier_by_ωB97M-V_kJ_per_mol": 60.5, "log10_of_the_rate_per_second_with_1_mol_per_L_of_etchant": {"ωB97M-V": 2.2, "PBE0-D3(BJ)": 0.4, "r²SCAN-D4": 1.5, "LC-ωPBE-D3(BJ)": 0.8, "CCSD(T)": 1.6, "ωB97M-V in C-PCM": 1.0}}, {"celsius": 80, "barrier_by_ωB97M-V_kJ_per_mol": 60.1, "log10_of_the_rate_per_second_with_1_mol_per_L_of_etchant": {"ωB97M-V": 4.0, "PBE0-D3(BJ)": 2.5, "r²SCAN-D4": 3.4, "LC-ωPBE-D3(BJ)": 2.8, "CCSD(T)": 3.5, "ωB97M-V in C-PCM": 3.0}}, {"celsius": 160, "barrier_by_ωB97M-V_kJ_per_mol": 59.4, "log10_of_the_rate_per_second_with_1_mol_per_L_of_etchant": {"ωB97M-V": 5.8, "PBE0-D3(BJ)": 4.5, "r²SCAN-D4": 5.3, "LC-ωPBE-D3(BJ)": 4.9, "CCSD(T)": 5.4, "ωB97M-V in C-PCM": 5.0}}], "net_reaction": {"about": "That bond's reaction with the neutral reagent, between separate molecules in the continuum with no explicit water, each at 1 mol/L but for water, which is pure. Against eight measured equilibria, ωB97M-V's net reactions are 28 kJ/mol (109%) too favourable for the four in which HF replaces a borate's OH, and 6 (47%) off on average for the rest.", "smiles": "O + [NH2][Ti]([F])([F])[F] >> N + [OH][Ti]([F])([F])[F]", "free_energy_at_25_C_kJ_per_mol": {"ωB97M-V": -52.6, "PBE0-D3(BJ)": -50.9, "r²SCAN-D4": -56.4, "LC-ωPBE-D3(BJ)": -54.0, "CCSD(T)": -49.8, "ωB97M-V in C-PCM": -54.3}, "energy_without_thermal_terms_by_ωB97M-V_kJ_per_mol": -44.9}, "starts_in_the_search": 11151, "series": ["MF₃–NH₂, in which what changes is the element M", "TiF₃–NH₂ with each etchant"], "structures_ang": {"the separate cluster": ["N 1.036 0.097 -0.439", "Ti -0.671 -0.037 0.241", "F -1.174 1.593 0.752", "F -1.703 -0.790 -1.002", "F -0.643 -1.096 1.694", "H 1.429 -0.546 -1.132", "H 1.726 0.779 -0.114"], "the reactants' complex": ["F 0.269 1.532 -1.490", "Ti 0.287 -0.268 -1.517", "F -0.979 -0.655 -2.730", "F 1.688 -0.504 -2.612", "N 0.406 -2.412 -1.067", "O 1.213 1.860 1.728", "O -1.310 -0.307 -0.135", "O 1.452 -0.145 0.167", "O -1.517 1.533 1.774", "H -0.211 -2.685 -0.296", "H 0.120 -2.956 -1.887", "H 1.351 -2.725 -0.823", "H 1.479 2.695 1.310", "H 1.390 0.678 0.783", "H 0.232 1.906 1.813", "H -2.203 -0.487 -0.471", "H -2.100 2.271 1.529", "H 1.698 -0.905 0.719", "H -1.870 1.197 2.614", "H -1.396 0.378 0.591"], "saddle 1": ["F -0.018 -0.810 1.389", "Ti -0.569 -0.262 -0.211", "F -0.771 -1.759 -1.154", "F -2.193 0.434 0.006", "N -2.567 -2.266 1.350", "O 1.455 -0.411 -0.897", "O 0.142 1.644 0.431", "O -0.697 0.746 -2.129", "O 2.811 1.415 0.524", "H -2.687 -1.683 2.181", "H -2.028 -3.083 1.645", "H -3.498 -2.608 1.098", "H 2.129 0.150 -0.431", "H 0.130 0.789 -2.638", "H -0.145 2.418 -0.080", "H 1.814 -1.313 -0.949", "H 3.401 2.056 0.096", "H -1.079 1.641 -2.151", "H 3.245 1.169 1.358", "H 1.124 1.735 0.562"], "the products' complex": ["F 2.635 1.306 1.490", "Ti 0.993 1.043 0.761", "F 0.906 -0.765 1.048", "F 0.522 2.817 0.724", "N 0.568 -1.638 -1.975", "O -1.945 -1.511 -0.609", "O 0.321 1.144 2.951", "O 1.425 0.885 -1.005", "O -1.119 0.781 0.511", "H -0.373 -1.713 -1.536", "H 0.490 -1.743 -2.992", "H 1.180 -2.374 -1.607", "H -2.144 -2.209 0.038", "H -2.744 -1.436 -1.156", "H 0.555 1.962 3.420", "H -0.642 1.056 3.054", "H 0.966 -0.702 -1.739", "H 1.495 1.639 -1.615", "H -1.625 1.518 0.136", "H -1.463 -0.060 0.101"]}, "run_times": ["search by a learned potential (OrbMol-v2) plus a model of solvation, 5 runs (13 to 20 atoms): 116 to 1,488 s each on 16 vCPUs (AMD EPYC, Intel Xeon).", "convergence of saddles, with the descents to their ends, by B3LYP-D4 in C-PCM water, in PySCF, 3 runs (20 atoms): 275 to 616 s each on 8 vCPUs (Intel Xeon).", "relaxation of the lowest candidates by B3LYP-D4 in C-PCM water, in PySCF, 2 runs (20 atoms): 308 to 327 s each on 8 vCPUs (Intel Xeon).", "vibrations by B3LYP-D4 in C-PCM water, in PySCF, 4 runs (20 atoms): 352 to 459 s each on 16 vCPUs (AMD EPYC, Intel Xeon).", "def2-TZVPD single points in PySCF, in four functionals in SMD water, and in ωB97M-V also in C-PCM and a vacuum, 10 runs (3 to 20 atoms): 14 to 785 s each on 4 vCPUs (AMD EPYC).", "search by a learned potential (OrbMol-v2) plus a model of solvation, 4 runs (3 to 7 atoms): 10 to 135 s each on 4 vCPUs (AMD EPYC).", "relaxation of the lowest candidates by B3LYP-D4 in C-PCM water, in PySCF, 5 runs (3 to 13 atoms): 17 to 107 s each on 4 vCPUs (AMD EPYC, Intel Xeon).", "vibrations by B3LYP-D4 in C-PCM water, in PySCF, 5 runs (3 to 13 atoms): 7 to 149 s each on 4 vCPUs (AMD EPYC, Intel Xeon)."]}